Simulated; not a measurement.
{"formula": "Ca5CuIn4", "space_group": "P4/mmm", "property": "orbital make-up of the electronic states", "method": {"name": "r²SCAN, with Löwdin's projections of the states", "program": "our DFT code", "known_error": "In our tests on 61 crystals, our DFT code and VASP agreed within 0.05 eV on a centre and 1 point on a share nine times in ten, but another choice of orbitals often changes a share by 10 to 60% of itself, and typically moves a centre by 0.1 eV, or by 0.3 for an early metal's d and 0.7 for a metal's p."}, "notes": ["Our DFT code projects the states on free atoms' orbitals, made orthogonal by Löwdin's method, and our own script averages over energy, so counts and shares are approximate.", "A shell's centre is the mean energy of the middle 80% of its filled states, over all its element's atoms, and its marks are the means around their 10% and 90% points. Its count includes its share of the bonds, so a formally empty shell has one too.", "Energies are from the Fermi level, and states are counted down to −12 eV, or −17 for In 5s and In 5p. A shell may have gaps between its marks, so its centre is a mean and needn't be a level. Weight in a distant band can pull a mark far out, and the centre too.", "Densities of states are of both spins, and are converged to about 5%, except beside narrow peaks and in dips. Those at the Fermi level are averaged over about 0.1 eV, so beside a steep edge they take in its tail.", "The rest of the states lies in shells that aren't named, such as most elements' outer s, or in no orbital, as between the atoms. Most metals' empty p shells aren't projected on, so their neighbours' counts and shares take in part of that weight.", "The empty d shell of Ca is projected on for the shares, and not for the counts.", "The d shell of Ca is wide enough to take in part of the neighbours' states, so its weight at the Fermi level can be too high.", "These states are calculated without spin–orbit coupling, which would split In 5p."], "values": {"filled_shells": {"Cu 3d": {"electrons_per_atom": 9.9, "centre_eV": -2.51, "lower_mark_eV": -2.7, "upper_mark_eV": -2.2}, "In 5s": {"electrons_per_atom": 1.6, "centre_eV": -5.31, "lower_mark_eV": -6.8, "upper_mark_eV": -2.4}, "In 5p": {"electrons_per_atom": 2.8, "centre_eV": -1.61, "lower_mark_eV": -4.4, "upper_mark_eV": -0.4}}, "states_at_the_fermi_level_per_eV_per_atom": 0.48, "mean_states_per_eV_per_atom_in_ranges_from_the_fermi_level": {"−1.5 to 0 eV": 0.55, "−0.3 to 0 eV": 0.47, "0 to 0.3 eV": 0.52, "0 to 1.5 eV": 0.49}, "shares_at_the_fermi_level_percent": {"In 5p": 41, "Ca 3d": 40, "In 5s": 4, "Cu 3d": 1, "the rest": 14}, "states_at_the_fermi_level_per_eV_per_atom_of_its_element": {"Ca 3d": 0.39, "Cu 3d": 0.056, "In 5s": 0.046, "In 5p": 0.49}}, "structure": {"cell": {"a": 3.766, "c": 19.118}, "sites": [["Ca", "1a", 0, 0, 0], ["Ca", "2g", 0, 0, 0.2052], ["Ca", "2g", 0, 0, 0.4113], ["Cu", "1d", 0.5, 0.5, 0.5], ["In", "2h", 0.5, 0.5, 0.1035], ["In", "2h", 0.5, 0.5, 0.3075]], "relaxed_in": "r²SCAN", "starting_structure": "a calculated one from the Alexandria database"}, "ground_state": {"method": "r²SCAN", "program": "our DFT code", "energy_above_hull_meV_per_atom": 54, "magnetic_order": "none"}, "notes_on_the_results": {"notes": ["Within 1.5 eV of the Fermi level the density of states, per eV and atom and averaged over about 0.1 eV, is highest (0.72) at −1.30 eV. Within 1.5 eV of the Fermi level it is lowest (0.41) at +0.70 eV."]}, "run_times": {"this_property": ["Our DFT code, r²SCAN single point with density of states, 2 runs (10 atoms, 300 k-points, 1,156-point k-mesh for the density of states): 20 to 24 s each on 16 vCPUs (AMD EPYC).", "Of these, the runs added for the analysis of the shells (methods run: r²SCAN) used 5.3 vCPU-minutes.", "Of these, the runs added for the analysis of the Fermi level (methods run: r²SCAN) used 6.4 vCPU-minutes.", "A calculation may also rest on runs that weren't added for it."]}}